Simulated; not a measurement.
{"formula": "La2RhSi3", "space_group": "P6/mmm", "property": "relaxed structure and formation energy", "method": {"name": "r²SCAN", "program": "dft", "known_error": "On alloys and other crystals with few anions or none in our tests, it missed measured formation enthalpies by 0.05 eV per atom and volumes by 1.5% on average. Its competing phases and elements may have used one too. Put on one zero, their energies agreed within 0.13 meV per atom in nine of ten, but about one magnetic run in fifty ended in another state."}, "notes": ["A learned potential took the relaxation's first steps, and DFT finished it. No distortion of lower symmetry was looked for, except any that an order of spins or orbitals brings, so the crystal may be unstable against one.", "The hull is built from a list of measured and predicted phases of these elements, in the same method. Most of those were relaxed by a learned potential and then loosely by DFT, which in a few left the potential's cell as it was.", "In our tests the cohesive energies of 22 transition metals missed by 0.4 eV per atom on average, and a compound carries its elements' errors in proportion.", "The states at the Fermi level are averaged over about 0.1 eV.", "A label such as La1 counts that element's sites, in the structure's order.", "The formation energy is relative to double hcp La, fcc Rh and diamond Si.", "The relaxed crystal is itself among the listed phases, one from the Materials Project."], "values": {"formation_energy_eV_per_atom": -0.989, "energy_above_hull_meV_per_atom": 0, "cohesive_energy_eV_per_atom": 5.54, "band_gap_eV": 0.0, "states_at_fermi_level_per_eV_per_atom": 0.35, "unenhanced_sommerfeld_coefficient_mJ_per_K2_per_mol_of_atoms": 0.82, "density_g_per_cm3": 5.93, "volume_Å3_per_atom": 21.69, "magnetic_order": "none", "dimensions_of_bonding": 3, "is_polar": false, "nearest_neighbours_Å": {"Rh–Si": 2.39, "La–Si": 3.24}, "neighbours": {"La1": "12 Si at 3.24 Å", "La2": "8 Si at 3.24 Å and 4 Rh at 3.24 Å", "Rh": "3 Si at 2.39 Å and 6 La at 3.24 Å", "Si": "1 Rh at 2.39 Å, 2 Si at 2.39 Å and 6 La at 3.24 Å"}, "lowest_mixture_of_other_formulas": [{"formula": "LaRhSi2", "space_group": "Cmcm", "share_of_atoms": 0.667, "formation_energy_eV_per_atom": -0.989, "structure_is_by_analogy": true}, {"formula": "LaSi", "space_group": "Cmcm", "share_of_atoms": 0.333, "formation_energy_eV_per_atom": -0.809, "structure_is_from": "the Materials Project"}], "energy_above_that_mixture_meV_per_atom": -60}, "structure": {"cell": {"a": 8.293, "c": 4.37}, "sites": [["La", "1a", 0, 0, 0], ["La", "3f", 0.5, 0, 0], ["Rh", "2d", "1/3", "2/3", 0.5], ["Si", "6m", 0.1667, 0.3334, 0.5]], "relaxed_in": "r²SCAN", "before_relaxation": {"source": "a calculated one from the Materials Project", "space_group": "P6_3/mmc", "cell": {"a": 8.337, "c": 8.609}, "sites": [["La", "2b", 0, 0, 0.25], ["La", "6h", 0.4987, 0.9974, 0.25], ["Rh", "4f", "1/3", "2/3", 0.5051], ["Si", "12k", 0.1659, 0.3318, 0.0013]]}}, "notes_on_the_results": {"notes": ["The crystal's relaxation began in space group P6_3/mmc with 24 atoms in the primitive cell, and ended within 0.03 Å of the higher symmetry of space group P6/mmm.", "No other structure of this formula was found to lie lower.", "No lower state came from starting with parallel spins."]}, "run_times": {"relaxation_and_ground_state": ["r²SCAN single point, 7 runs: from 11 s (12 atoms, 200 k-points, light settings) to 35 s (24 atoms, 3×3×3 k-mesh, spin-polarised) on 4 vCPUs (AMD EPYC), summing to 2.2 min.", "r²SCAN single point, 2 runs (24 atoms, 100 k-points, spin-polarised, light settings): 10 to 11 s each on 16 vCPUs (AMD EPYC).", "r²SCAN relaxation, 3 runs: from 9 s (12 atoms, 225 k-points, 2 steps) to 18 s (24 atoms, 6×6×6 k-mesh, 3 steps) on 16 vCPUs (AMD EPYC), summing to 44 s.", "r²SCAN single point with band energies (12 atoms, 225 k-points, bands at 98 k-points): 12 s on 16 vCPUs (AMD EPYC).", "Together these used 30 vCPU-minutes."]}}